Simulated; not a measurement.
{"formula": "Ge3P4", "space_group": "P-43m", "property": "electronic permittivity and Born charges", "method": {"name": "HSE06 perturbation theory, with the ions held, on the structure from r²SCAN", "program": "dft", "known_error": "In our tests of HSE06 on 19 crystals without moments, the electronic permittivity was typically 2% from the measured one, and at worst 35% too low."}, "notes": ["The indices and the reflectance, at normal incidence, hold well below the gap and above the vibrations, and the polarisability is by Clausius and Mossotti's relation.", "Tensors have x along a and y in the plane of a and b, and a Born tensor is that of the atom at its site's listed position, with a row for each direction of the field.", "The structure's stability wasn't tested in HSE06."], "caution": "Some of these results are doubtful; see the notes after them.", "values": {"electronic_permittivity": 12.7, "refractive_index": 3.56, "principal_refractive_indices": [3.561, 3.561, 3.561], "birefringence": 0.0, "reflectance_below_the_gap": 0.315, "electronic_polarisability_Å3_per_formula_unit": 27.1, "electronic_permittivity_tensor": [[12.7, 0, 0], [0, 12.7, 0], [0, 0, 12.7]], "born_charges_e": [{"site": "Ge", "mean": 2.04, "tensor": [[2.52, 0, 0], [0, 1.8, 0], [0, 0, 1.8]]}, {"site": "P", "mean": -1.53, "tensor": [[-1.53, 0.35, 0.35], [0.35, -1.53, 0.35], [0.35, 0.35, -1.53]]}]}, "structure": {"cell": {"a": 5.226}, "sites": [["Ge", "3c", 0, 0.5, 0.5], ["P", "4e", 0.2228, 0.2228, 0.2228]], "relaxed_in": "r²SCAN", "starting_structure": "a calculated one from the Alexandria database"}, "ground_state": {"method": "r²SCAN", "program": "dft", "energy_above_hull_meV_per_atom": 45, "magnetic_order": "none"}, "notes_on_the_results": {"notes": ["Where the gap without exact exchange is narrow or closed, as it is here, HSE06's electronic permittivity can be far off.", "The remaining notes are on the crystal's structure and ground state.", "In r²SCAN, a gap as narrow as this crystal's is often half the real one, or less."]}, "run_times": {"this_property": ["HSE06 single point (7 atoms, 54 k-points): 7 s on 16 vCPUs (AMD EPYC).", "HSE06 DFPT permittivity and Born charges with their ground state (7 atoms, 54 k-points, 288-point k-mesh for the field's response in a reduced basis, 896-point k-mesh for the sum of the electric susceptibility, 3×3×3 k-mesh for the exact exchange in that response): 5.1 min on 16 vCPUs (AMD EPYC).", "Together these used 84 vCPU-minutes."]}}